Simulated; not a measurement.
{"formula": "K2PdSe2", "space_group": "Immm", "property": "orbital make-up of the electronic states", "method": {"name": "r²SCAN+rVV10, with Löwdin's projections of the states", "program": "our DFT code", "known_error": "In our tests on 61 crystals, our DFT code and VASP agreed within 0.05 eV on a centre and 1 point on a share nine times in ten, but another choice of orbitals often changes a share by 10 to 60% of itself, and typically moves a centre by 0.1 eV, or by 0.3 for an early metal's d and 0.7 for a metal's p."}, "notes": ["Our DFT code projects the states on free atoms' orbitals, made orthogonal by Löwdin's method, and our own script averages over energy, so counts and shares are approximate.", "A shell's centre is the mean energy of the middle 80% of its filled states, over all its element's atoms, and its marks are the means around their 10% and 90% points. Its count includes its share of the bonds, so a formally empty shell has one too.", "Energies are from the valence-band top, and states are counted down to −12 eV, or −17 for K 3p and Se 4p. A shell may have gaps between its marks, so its centre is a mean and needn't be a level. Weight in a distant band can pull a mark far out, and the centre too.", "The shares of the highest filled and the lowest empty state are means over any states that are degenerate with them. Those within 0.3 eV can differ, since a flatter band nearby can outweigh that state.", "The rest of the states lies in shells that aren't named, such as most elements' outer s, or in no orbital, as between the atoms. Most metals' empty p shells aren't projected on, so their neighbours' counts and shares take in part of that weight.", "These states are calculated without spin–orbit coupling, which would split Se 4p."], "caution": "The crystal's structure or ground state is in some doubt; see the notes after the results.", "values": {"filled_shells": {"K 3p": {"electrons_per_atom": 6.0, "centre_eV": -13.81, "lower_mark_eV": -14.0, "upper_mark_eV": -13.6}, "Pd 4d": {"electrons_per_atom": 9.0, "centre_eV": -2.25, "lower_mark_eV": -4.1, "upper_mark_eV": -0.7}, "Se 4p": {"electrons_per_atom": 4.9, "centre_eV": -2.09, "lower_mark_eV": -4.2, "upper_mark_eV": -0.4}}, "shares_within_0.3_eV_of_the_valence_band_top_percent": {"Se 4p": 60, "Pd 4d": 36, "the rest": 5}, "shares_within_0.3_eV_of_the_conduction_band_bottom_percent": {"Se 4p": 47, "Pd 4d": 35, "the rest": 18}, "shares_of_the_highest_filled_state_percent": {"Se 4p": 61, "Pd 4d": 37, "the rest": 2}, "shares_of_the_lowest_empty_state_percent": {"Se 4p": 42, "Pd 4d": 37, "the rest": 21}}, "structure": {"cell": {"a": 3.752, "b": 7.364, "c": 9.572}, "sites": [["K", "4i", 0, 0, 0.3033], ["Pd", "2b", 0, 0.5, 0.5], ["Se", "4g", 0, 0.2227, 0]], "relaxed_in": "r²SCAN+rVV10", "starting_structure": "a calculated one from the Materials Project"}, "ground_state": {"method": "r²SCAN+rVV10", "program": "our DFT code", "energy_above_hull_meV_per_atom": 0, "magnetic_order": "none"}, "notes_on_the_results": {"notes": ["The highest energy at which K 3p holds most of the states is −13.65 eV, and the next band begins 0.55 eV above that.", "The remaining notes are on the crystal's structure and ground state.", "Learned potentials relaxed some other structures of this formula and put them higher, and DFT didn't calculate them, so one may still be lower.", "At its size, the gap in r²SCAN+rVV10 is typically 20 to 40% too narrow, by our tests, and can be under half the real one."]}, "run_times": {"this_property": ["Our DFT code, r²SCAN+rVV10 single point with density of states (5 atoms, 8×8×8 k-mesh, 17×17×17 k-mesh for the density of states): 16 s on 16 vCPUs (AMD EPYC)."]}}